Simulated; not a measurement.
{"formula": "MgSiF6", "space_group": "P-31c", "property": "electric field gradients and quadrupole couplings", "method": {"name": "r²SCAN", "program": "dft", "known_error": "In our tests on 74 crystals, 83 quadrupole couplings of various elements lay typically 10% from the measured ones, and within 25% four times in five, though small ones can be far off."}, "notes": ["The gradients are for atoms at rest. Vzz is the tensor's principal value of largest size. A coupling is the size of eQVzz/h, for the isotope's tabulated quadrupole moment Q (Stone, IAEA, INDC(NDS)-0833, 2021).", "The remaining notes are on the crystal's structure and ground state.", "The gap of a halide in r²SCAN is typically 25 to 35% too narrow, by our tests."], "caution": "The crystal's structure or ground state is in some doubt; see the notes after the results.", "values": {"sites": {"Mg": {"Vzz_1e21_V_per_m2": -0.59, "asymmetry": 0.0, "Vzz_axis": "along c", "isotope": "25Mg", "quadrupole_coupling_size_MHz": 2.86, "highest_NQR_line_MHz": 0.857}, "Si": {"Vzz_1e21_V_per_m2": -0.17, "asymmetry": 0.0}, "F": {"Vzz_1e21_V_per_m2": 13.9, "asymmetry": 0.15}}}, "structure": {"cell": {"a": 4.737, "c": 8.745}, "sites": [["Mg", "2c", "1/3", "2/3", 0.25], ["Si", "2b", 0, 0, 0], ["F", "12i", 0.0309, 0.3057, 0.112]], "relaxed_in": "r²SCAN", "starting_structure": "a calculated one from the Alexandria database"}, "ground_state": {"method": "r²SCAN", "program": "dft", "energy_above_hull_meV_per_atom": 21, "magnetic_order": "none"}, "notes_on_the_results": {"notes": ["The remaining notes are on the crystal's structure and ground state.", "The crystal lies 21 meV per atom above another structure of this formula, one built by analogy with a form of MgSnF₆, in space group R-3."]}, "run_times": {"this_property": ["r²SCAN single point with electric field gradients (16 atoms, 320 k-points): 8 s on 4 vCPUs (AMD EPYC)."]}}